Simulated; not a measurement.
{"formula": "Ba2OI2", "space_group": "Ibam", "property": "Seebeck coefficient against doping and temperature", "of": {"carriers": "electrons"}, "method": {"name": "Boltzmann equation at a constant relaxation time, on HSE06's bands with spin–orbit coupling, as our own script fitted them to its levels and r²SCAN's", "program": "The DFT code and BoltzTraP2 26.3.1", "known_error": "In our only tests with gaps over 1 eV in r²SCAN, on three oxides and TiCoSb, whose gaps reach 2.2 eV, it fell short of all 14 measured coefficients, typically by a third."}, "notes": ["BoltzTraP2 interpolated the bands from 111 k-points that symmetry leaves distinct, and misses further points near the edges by about 2 meV.", "Each mass is that of one parabolic band with as many electrons and the same conductivity or Seebeck coefficient.", "The values without an axis are for grains of all orientations side by side.", "While one sign of carrier conducts, the coefficient depends on how the relaxation time changes with energy, and not on its length. The second set of values has scattering in proportion to the density of states, which in doped crystals missed measurements by more, nearly always falling short, and sometimes had the wrong sign.", "The highest power factor is sought among the dopings of 10¹⁷ to 10²¹ per cm³ that give the coefficient the carriers' own sign, and leave the Fermi level within 0.5 eV of the gap.", "Doping only moves the Fermi level in the static crystal's bands, which is crude at 10²¹ per cm³. Phonon drag and polarons are left out, and whether the crystal can be so doped or so heated isn't calculated.", "The remaining notes are on the crystal's structure and ground state.", "The gap in r²SCAN+rVV10 is typically 20 to 30% too narrow, by our tests.", "With spin–orbit coupling a gap in r²SCAN+rVV10 is usually too narrow, so it needn't be nearer the real one than the gap without."], "caution": "Some of these results are doubtful; see the notes after them.", "values": {"net_doping_per_cm3": [1e+18, 1e+19, 1e+20, 1e+21], "seebeck_coefficient_microvolt_per_K": {"300 K": [-413, -221, -72, null], "600 K": [-502, -306, -130, null], "900 K": [-555, -358, -173, null]}, "seebeck_coefficient_with_scattering_by_density_of_states_microvolt_per_K": {"300 K": [-364, -178, -48, null], "600 K": [-455, -260, -93, null], "900 K": [-506, -309, -129, null]}, "seebeck_coefficient_by_axis_microvolt_per_K": {"a": {"300 K": [-414, -222, -73, null], "600 K": [-503, -308, -130, null], "900 K": [-557, -360, -175, null]}, "b": {"300 K": [-412, -221, -71, null], "600 K": [-501, -305, -128, null], "900 K": [-553, -356, -170, null]}, "c": {"300 K": [-413, -221, -72, null], "600 K": [-502, -306, -130, null], "900 K": [-556, -358, -173, null]}}, "conductivity_over_relaxation_time_1e18_per_ohm_m_s": {"300 K": [0.054, 0.54, 5.3, null], "600 K": [0.053, 0.53, 5.2, null], "900 K": [0.052, 0.52, 5.1, null]}, "conductivity_over_relaxation_time_by_axis_1e18_per_ohm_m_s": {"a": {"300 K": [0.035, 0.35, 3.5, null], "600 K": [0.035, 0.35, 3.5, null], "900 K": [0.034, 0.34, 3.4, null]}, "b": {"300 K": [0.059, 0.58, 5.6, null], "600 K": [0.057, 0.57, 5.5, null], "900 K": [0.055, 0.55, 5.4, null]}, "c": {"300 K": [0.068, 0.68, 6.7, null], "600 K": [0.067, 0.67, 6.5, null], "900 K": [0.066, 0.65, 6.4, null]}}, "fermi_level_above_the_conduction_band_bottom_eV": {"300 K": [-0.06, 0.01, 0.14, null], "600 K": [-0.17, -0.05, 0.13, null], "900 K": [-0.31, -0.12, 0.1, null]}, "conductivity_mass_in_electron_masses": {"300 K": [0.52, 0.52, 0.53, null], "600 K": [0.53, 0.53, 0.54, null], "900 K": [0.54, 0.55, 0.56, null]}, "seebeck_mass_in_electron_masses": {"300 K": [0.53, 0.53, 0.54, null], "600 K": [0.54, 0.54, 0.54, null], "900 K": [0.54, 0.54, 0.54, null]}, "highest_power_factor_over_relaxation_time_1e10_W_per_m_K2_s": {"300 K": 3.2, "600 K": 8.7, "900 K": 16}, "doping_at_that_power_factor_per_cm3": {"300 K": 4e+19, "600 K": 9e+19, "900 K": 2e+20}, "seebeck_coefficient_at_that_power_factor_microvolt_per_K": {"300 K": -129, "600 K": -134, "900 K": -136}, "gap_of_these_bands_eV": 3.82}, "structure": {"cell": {"a": 7.445, "b": 14.012, "c": 6.794}, "sites": [["Ba", "8j", 0.174, 0.094, 0], ["O", "4a", 0, 0, 0.25], ["I", "8j", 0.1607, 0.3499, 0]], "relaxed_in": "r²SCAN+rVV10", "starting_structure": "a calculated one from the Materials Project"}, "ground_state": {"method": "r²SCAN+rVV10", "program": "dft", "energy_above_hull_meV_per_atom": 0, "magnetic_order": "none"}, "notes_on_the_results": {"notes": ["The bands are r²SCAN's, corrected by a fit to HSE06's own levels at 48 k-points. Near the edges the fit misses a point that is left out of it by about 9 meV, on average.", "The bands have a gap of 3.82 eV, against a gap of 3.16 eV in r²SCAN with spin–orbit coupling.", "Within 0.3 eV of their bottom, the conduction bands have minima at the zone-boundary point k = (0, 1, 0) (one valley). Here k is in the reciprocal axes of the conventional cell. Valleys with a barrier of under 15 meV between them count as one.", "A null Seebeck coefficient at one doping is where the Fermi level would lie over 0.5 eV beyond the gap, which wasn't calculated."]}, "run_times": {"this_property": ["r²SCAN single point, 2 runs (10 atoms): 13 s (32 k-points) and 23 s (135 k-points) on 4 vCPUs (AMD EPYC).", "r²SCAN single point with band energies, 3 runs (10 atoms, 32 k-points): from 17 s (bands at 11 k-points) to 32 s (bands at 61 k-points) on 4 vCPUs (AMD EPYC), summing to 69 s.", "r²SCAN+SOC single point with band energies, 6 runs (10 atoms, 32 k-points): from 8 s (bands at 6 k-points) to 39 s (bands at 78 k-points) on 16 vCPUs, summing to 1.8 min.", "Gaussian-process model of a hybrid's correction to the bands, 4 runs: 1 to 2 s each on 4 vCPUs (AMD EPYC), summing to 7 s.", "HSE06+SOC single point with band energies, 3 runs (10 atoms, 16 k-points, light settings): from 73 s (bands at 12 k-points) to 1.9 min (bands at 18 k-points) on 16 vCPUs (AMD EPYC), summing to 4.6 min.", "BoltzTraP2, band interpolation and Boltzmann transport (10 atoms, 11 bands, 111 irreducible k-points): 3 s on 4 vCPUs (AMD EPYC).", "BoltzTraP2, band interpolation and search for valleys (10 atoms, 11 bands, 111 irreducible k-points): 2 s on 4 vCPUs (AMD EPYC).", "Together these used 1.8 vCPU-hours."]}}